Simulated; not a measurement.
{"formula": "MgPt3O6", "space_group": "Cmmm", "property": "refractive index and optical absorption", "method": {"name": "r²SCAN by independent particles, moved to HSE06's gap, without excitons, local fields, phonons or spin–orbit coupling", "program": "dft", "known_error": "In our tests on 54 crystals with direct gaps over 1.2 eV, it missed the refractive index measured below the gap by 3% on average, while Abbe numbers were about a quarter too high, and absorption near the edge was often only half the measured."}, "notes": ["The onsets share the error of HSE06's gap. We have no test on such crystals, and in our tests on nine compounds of Pd, Pt or Ir without moments, none an oxide, fluoride or chloride, HSE06 missed the measured gap by 0.3 eV on average, either way.", "Coordinates of k are in the reciprocal axes of the conventional cell."], "caution": "Some of these results are doubtful; see the notes after them.", "structure": {"cell": {"a": 7.094, "b": 9.909, "c": 3.187}, "sites": [["Mg", "2a", 0, 0, 0], ["Pt", "2b", 0.5, 0, 0], ["Pt", "4f", 0.25, 0.25, 0.5], ["O", "4j", 0, 0.1482, 0.5], ["O", "8p", 0.2129, 0.3727, 0]], "relaxed_in": "r²SCAN", "starting_structure": "a calculated one from the Materials Project"}, "values": {"refractive_index_at_long_wavelengths": 2.96, "electronic_permittivity": 8.75, "refractive_index_at_589_nm": 2.85, "refractive_index_at_589_nm_by_polarisation": {"along a": 3.02, "along b": 3.06, "along c": 2.6}, "birefringence_at_long_wavelengths": 0.475, "birefringence_at_589_nm": 0.458, "abbe_number": null, "onset_of_direct_absorption_at_1_per_μm_eV": 1.52, "onset_above_band_gap_eV": 0.19, "onset_of_direct_absorption_at_10_per_μm_eV": 1.74, "direct_absorption_at_589_nm_per_μm": 8.0, "efficiency_of_an_ideal_solar_cell_0.5_μm_thick_by_direct_absorption_percent": 27.5}, "ground_state": {"method": "r²SCAN", "program": "dft", "energy_above_hull_meV_per_atom": 0, "magnetic_order": "none"}, "notes_on_the_results": {"notes": ["Every transition is moved up by 0.81 eV, which makes the least direct gap 1.37 eV, as in HSE06. The band gap in HSE06 is 1.33 eV, and without phonons nothing is absorbed between the two.", "The transition across r²SCAN's least direct gap, at a point near k = (0, 0.6, 0.5), is forbidden or nearly so: its Kane energy 2|p|²/m is under 0.01 eV. No transition at that point up to 3.0 eV higher has a mean Kane energy of 1 eV.", "Some polarisation reaches 1 per μm at 1.51 eV, and each has done so by 1.75 eV. But they don't all reach it at once until 2.66 eV. By axis, it is first reached at 1.51 eV along a, 1.74 eV along b and 1.51 eV along c.", "Up to 8 eV, the mean ε₂, smoothed, has peaks of 4.6 at 1.8 eV, 10 at 3.6 eV and 8.8 at 5.0 eV.", "Light of 589 nm lies above the direct gap, so the index there is the real part of a complex one, which we haven't tested and which can change fast with the wavelength. The mean index rises by 0.3217 from 656 to 486 nm, for an Abbe number of 5.7, which doesn't count, since the crystal absorbs at or near those wavelengths.", "Sunlight (AM1.5G) offers 35.2 mA/cm² above the band gap of 1.33 eV, of which a film 500 nm thick on a mirror, with no reflection at its front, absorbs 29.0. With only the radiative loss of a perfect absorber with that gap, a film's efficiency would be 27.5%. That is as uncertain as the absorption near the edge.", "The shift exceeds the gap that it corrects, so the strength of the absorption near the edge is uncertain. If p, d or f levels of Pt form a band edge, spin–orbit coupling mixes them, which can brighten a weak or forbidden transition, though not one that parity forbids, and can shrink the spread between polarisations.", "Spin–orbit coupling, which is left out, narrows the least direct gap by 0.11 eV, and may move the onsets by as much.", "The remaining notes are on the crystal's structure and ground state.", "In our tests on compounds of Rh, Ir, Pd, Pt or Au with oxygen or a halogen, so narrow a gap in r²SCAN was typically 45 to 65% narrower than HSE06's, which may itself be too wide."]}, "run_times": {"this_property": ["HSE06 single point with band energies (10 atoms, 150 k-points, bands at 5 k-points): 1.7 min on 16 vCPUs (Intel Xeon).", "r²SCAN single point with independent-particle optics, 2 runs (10 atoms, 288 k-points): 8 s (1 k-point for the optics, 28 empty bands) and 3.5 min (42 empty bands) on 4 vCPUs (AMD EPYC).", "Together these used 42 vCPU-minutes."]}}